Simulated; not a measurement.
{"formula": "ZrAgZn14", "space_group": "Amm2", "property": "electric field gradients and quadrupole couplings", "method": {"name": "r²SCAN", "program": "dft", "known_error": "In our tests on 74 crystals, 83 quadrupole couplings of various elements lay typically 10% from the measured ones, and within 25% four times in five, though small ones can be far off."}, "notes": ["The gradients are for atoms at rest. Vzz is the tensor's principal value of largest size. A coupling is the size of eQVzz/h, for the isotope's tabulated quadrupole moment Q (Stone, IAEA, INDC(NDS)-0833, 2021). A site's number counts its element's sites in the structure's order."], "caution": "Some of these results are doubtful; see the notes after them.", "values": {"sites": {"Zr": {"Vzz_1e21_V_per_m2": 2.37, "asymmetry": 0.1, "isotope": "91Zr", "quadrupole_coupling_size_MHz": 10.1, "highest_NQR_line_MHz": 3.02}, "Ag": {"Vzz_1e21_V_per_m2": -6.66, "asymmetry": 0.04}, "Zn1": {"Vzz_1e21_V_per_m2": -3.69, "asymmetry": 0.91, "Vzz_axis": "along a", "isotope": "67Zn", "quadrupole_coupling_size_MHz": 10.9, "highest_NQR_line_MHz": 2.92}, "Zn2": {"Vzz_1e21_V_per_m2": -1.43, "asymmetry": 0.46, "Vzz_axis": "along b", "isotope": "67Zn", "quadrupole_coupling_size_MHz": 4.22, "highest_NQR_line_MHz": 1.22}, "Zn3": {"Vzz_1e21_V_per_m2": -4.08, "asymmetry": 0.1, "Vzz_axis": "towards a neighbouring Zn", "isotope": "67Zn", "quadrupole_coupling_size_MHz": 12.0, "highest_NQR_line_MHz": 3.6}, "Zn4": {"Vzz_1e21_V_per_m2": -5.54, "asymmetry": 0.6, "Vzz_axis": "towards a neighbouring Zr", "isotope": "67Zn", "quadrupole_coupling_size_MHz": 16.4, "highest_NQR_line_MHz": 4.63}, "Zn5": {"Vzz_1e21_V_per_m2": -6.77, "asymmetry": 0.16, "Vzz_axis": "towards a neighbouring Zr", "isotope": "67Zn", "quadrupole_coupling_size_MHz": 20.0, "highest_NQR_line_MHz": 5.96}, "Zn6": {"Vzz_1e21_V_per_m2": 2.5, "asymmetry": 0.04, "Vzz_axis": "towards a neighbouring Zn", "isotope": "67Zn", "quadrupole_coupling_size_MHz": 7.38, "highest_NQR_line_MHz": 2.21}, "Zn7": {"Vzz_1e21_V_per_m2": -2.47, "asymmetry": 0.96, "Vzz_axis": "at 41° to its shortest bond (to Zn)", "isotope": "67Zn", "quadrupole_coupling_size_MHz": 7.28, "highest_NQR_line_MHz": 1.94}}}, "structure": {"cell": {"a": 8.429, "b": 6.307, "c": 9.2}, "sites": [["Zr", "2a", 0, 0, 0], ["Ag", "2a", 0, 0, 0.4377], ["Zn", "2b", 0.5, 0, 0.4115], ["Zn", "2b", 0.5, 0, 0.9825], ["Zn", "4c", 0.2457, 0, 0.2411], ["Zn", "4c", 0.2581, 0, 0.8038], ["Zn", "4d", 0, 0.2041, 0.7208], ["Zn", "4e", 0.5, 0.2104, 0.6998], ["Zn", "8f", 0.2592, 0.2139, 0.5242]], "relaxed_in": "r²SCAN", "starting_structure": "a calculated one from the Alexandria database"}, "ground_state": {"method": "r²SCAN", "program": "dft", "energy_above_hull_meV_per_atom": 93, "magnetic_order": "none"}, "notes_on_the_results": {"notes": ["At Zn2, a coarser mesh of k-points changes the gradient by 8%.", "At Zr and Ag, a coarser mesh of k-points may change the gradient by up to a quarter, or by 0.04 × 10²¹ V/m² where it is small.", "Where the asymmetry is near 1, Vzz's sign and axis say little."]}, "run_times": {"this_property": ["r²SCAN single point with electric field gradients, 2 runs (16 atoms): 14 s (360 k-points) and 27 s (768 k-points) on 16 vCPUs (AMD EPYC)."]}}